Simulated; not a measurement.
{"formula": "MgZnTe2", "space_group": "I-42d", "property": "surface energy and band edges", "of": {"face": "(1 0 2)", "termination": "Te, with Mg2Zn2Te2 at 0.08 Å beneath it as cut"}, "method": {"name": "r²SCAN+rVV10 on a slab, with HSE06 for the band edges that are marked so", "program": "dft", "known_error": "In our tests on ten faces, ionisation energies were on average 0.4 eV off in HSE06 and 0.8 in r²SCAN, and up to 1.1 and 1.7 too low (MgO), and seven faces' affinities 0.3 and 0.4 eV off on average, and up to 0.9 and 1.2; the surface energy is untested."}, "notes": ["The cut breaks 3.6 Mg–Te (2.78 Å) and 3.6 Zn–Te (2.65 Å) bonds per nm², for the two new faces together.", "The slab is bare and stoichiometric. A learned potential (PET-OMat) chose its cut and starting positions, from which r²SCAN+rVV10 relaxed it, with its middle held. A reconstruction may have been missed.", "The remaining notes are on the crystal's structure and ground state.", "The gap in r²SCAN+rVV10 is typically 20 to 30% too narrow, by our tests.", "With spin–orbit coupling a gap in r²SCAN+rVV10 is usually too narrow, so it needn't be nearer the real one than the gap without."], "values": {"surface_energy_J_per_m2": 0.45, "ionisation_energy_eV": 5.74, "electron_affinity_eV": 3.31, "ionisation_energy_hse06_eV": 5.99, "electron_affinity_hse06_eV": 3.2, "gap_at_face_eV": 2.44, "tensile_surface_stress_averaged_over_directions_N_per_m": 0.3, "outer_atoms_move_out_from_slab_middle_A": {"Te": 0.18}}, "structure": {"cell": {"a": 6.289, "c": 12.42}, "sites": [["Mg", "4a", 0, 0, 0], ["Zn", "4b", 0, 0, 0.5], ["Te", "8d", 0.2686, 0.25, 0.125]], "relaxed_in": "r²SCAN+rVV10", "starting_structure": "a calculated one from the Alexandria database", "slab": {"atoms": 64, "thickness_A": 17.7, "surface_cell": {"a": 6.29, "b": 17.68, "gamma": 90.0}}}, "ground_state": {"method": "r²SCAN+rVV10", "program": "dft", "energy_above_hull_meV_per_atom": 16, "magnetic_order": "none"}, "notes_on_the_results": {"notes": ["The values leave out spin–orbit coupling, which takes the crystal's gap from 2.44 to 2.18 eV, and can move both band edges."]}, "run_times": {"this_property": ["The learned potential PET-OMat, first guess at the structure, which DFT may not use (8 atoms): 11 s on 4 vCPUs (Intel Xeon).", "The learned potential PET-OMat, screening and relaxations of candidate slabs, 3 runs (at most 128 atoms): from 39 s (1 face) to 9.1 min (13 faces) on 16 vCPUs, summing to 12 min.", "r²SCAN+rVV10 relaxation in a fixed cell, 6 runs (cell with vacuum): from 28 s (40 atoms, 3 k-points, 4 steps) to 3.1 min (48 atoms, 6 k-points, 16 steps) on 16 vCPUs (AMD EPYC), summing to 7.5 min.", "r²SCAN+rVV10 single point, 7 runs (cell with vacuum): from 19 s (24 atoms, 9 k-points) to 92 s (64 atoms, 8 k-points) on 16 vCPUs (AMD EPYC), summing to 5.4 min.", "r²SCAN+rVV10 single point, 5 runs: from 11 s (8 atoms, 54 k-points) to 32 s (40 atoms, 2 k-points, cell with vacuum) on 4 vCPUs (AMD EPYC), summing to 1.9 min.", "r²SCAN+rVV10 single point with band energies, 3 runs (cell with vacuum): from 83 s (40 atoms, 9 k-points, bands at 20 k-points) to 3.1 min (64 atoms, 8 k-points, bands at 14 k-points) on 16 vCPUs (AMD EPYC), summing to 7.0 min.", "r²SCAN+rVV10 single point with band energies, 2 runs (8 atoms, bands at 1 k-point): 8 s (32 k-points) and 9 s (75 k-points) on 4 vCPUs (AMD EPYC).", "HSE06 single point with band energies (8 atoms, 75 k-points, bands at 3 k-points): 29 s on 16 vCPUs (AMD EPYC).", "HSE06 single point, 2 runs (cell with vacuum): 8.2 min (24 atoms, 4 k-points) and 31 min (40 atoms, 2 k-points) on 16 vCPUs (AMD EPYC).", "HSE06 single point (48 atoms, 2 k-points, cell with vacuum): 11 min on 32 vCPUs (AMD EPYC).", "Together these used 25 vCPU-hours.", "These runs were for 3 cuts of its faces together."]}}